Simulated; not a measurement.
{"formula": "Sr2Au3Ga4Si2", "space_group": "Cmmm", "property": "Mössbauer parameters", "of": {"nucleus": "197Au"}, "method": {"name": "r²SCAN", "program": "dft", "known_error": "Those of linear gold(I) were 11 to 38% too small, and those of square-planar gold(III) up to 1.9 mm/s off, most of all where the measured one is near zero."}, "notes": ["Spin–orbit coupling is left out, which can move the gradients at and beside Au. In our tests it moved some heavy elements' by next to nothing, and Bi's in Bi₂Se₃ by over half.", "Where the asymmetry is near 1, the signs and Vzz's axis say little.", "The line was fitted to shifts from −1.47 to +2.45 mm/s, so one outside that range may be further off."], "values": {"sites": {"Au1": {"isomer_shift_mm_per_s": null, "quadrupole_splitting_mm_per_s": 1.0, "Vzz_1e21_V_per_m2": 8.35, "asymmetry": 0.93, "Vzz_axis": "along b"}, "Au2": {"isomer_shift_mm_per_s": null, "quadrupole_splitting_mm_per_s": -2.2, "Vzz_1e21_V_per_m2": -20.7, "asymmetry": 0.17, "Vzz_axis": "along b (towards a neighbouring Si)"}}}, "structure": {"cell": {"a": 4.244, "b": 24.299, "c": 4.475}, "sites": [["Sr", "4i", 0, 0.1733, 0], ["Au", "2a", 0, 0, 0], ["Au", "4j", 0, 0.3765, 0.5], ["Ga", "4i", 0, 0.4376, 0], ["Ga", "4j", 0, 0.0591, 0.5], ["Si", "4j", 0, 0.2751, 0.5]], "relaxed_in": "r²SCAN", "starting_structure": "a calculated one, made by putting other elements into a structure from the Materials Project or the Crystallography Open Database and relaxing it with the learned potential PET-OMat"}, "ground_state": {"method": "r²SCAN", "program": "dft", "energy_above_hull_meV_per_atom": 27, "magnetic_order": "none"}, "notes_on_the_results": {"notes": ["The parameters are for atoms at rest. Velocities are for the γ ray of 77.3 keV. The splitting has the sign of eQVzz, for the ground level's tabulated quadrupole moment Q of +547 mb (Stone, IAEA, INDC(NDS)-0833, 2021). A site's number counts its element's sites in the structure's order.", "At Au1 the isomer shift comes out as +4.41 mm/s.", "At Au2 the isomer shift comes out as +4.29 mm/s.", "By Löwdin's projections in the DFT code, Au1's d orbitals hold 9.49 electrons, and dxy + dx²−y² − (dxz + dyz)/2 − dz² is −0.03, with z along the axis of Vzz; Au2's d orbitals hold 9.56 electrons, and dxy + dx²−y² − (dxz + dyz)/2 − dz² is +0.04, with z along the axis of Vzz. These counts move charge from anions to cations, so they compare only between sites with like neighbours, and to about 0.03 electron. A positive imbalance makes Vzz more positive, but uneven p orbitals, which aren't counted, often outweigh it.", "The isomer shift is against a source in Pt, from the density at the nucleus by a straight line that is fitted to the measured shifts of 12 sites. It misses those by nearly a fifth of their range, so the shift isn't given as a value."]}, "run_times": {"this_property": ["r²SCAN single point with electric field gradients (11 atoms, 810 k-points): 1.7 min on 4 vCPUs (Intel Xeon).", "r²SCAN single point with electric field gradients on a coarser k-mesh as a check (11 atoms, 495 k-points): 50 s on 4 vCPUs (Intel Xeon).", "r²SCAN single point (11 atoms, 495 k-points): 17 s on 16 vCPUs (AMD EPYC).", "Together these used 15 vCPU-minutes."]}}